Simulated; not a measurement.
{"formula": "CaRh3B2", "space_group": "P6/mmm", "property": "surface energy and work function", "of": {"face": "(0 0 0 1)", "termination": "half a plane of CaB2, with 3 Rh at 1.46 Å beneath it as cut"}, "method": {"name": "r²SCAN on a slab", "program": "dft", "known_error": "In our r²SCAN tests, work functions were 0.2 eV too low on average and up to 0.7 (37 faces of 16 crystals), and five elements' mean surface energies within 21% of measurement; compounds' are untested."}, "notes": ["The surface stress is rough: in our test on one face of a metal, it went from 0.8 to 1.9 N/m with the mesh and the thickness.", "The cut leaves half of one plane on each side, and a face that ends in a whole plane can have very different values.", "The slab is bare and stoichiometric. A learned potential (PET-OMat) chose its cut and starting positions, from which r²SCAN relaxed it. A reconstruction may have been missed, and no other thickness was tried."], "values": {"surface_energy_J_per_m2": 2.07, "work_function_eV": 3.21, "tensile_surface_stress_averaged_over_directions_N_per_m": 0.4, "outer_atoms_move_out_from_slab_middle_A": {"Ca": 0.22, "B": -0.26}}, "structure": {"cell": {"a": 5.56, "c": 2.914}, "sites": [["Ca", "1a", 0, 0, 0], ["Rh", "3g", 0.5, 0, 0.5], ["B", "2c", "1/3", "2/3", 0]], "relaxed_in": "r²SCAN", "starting_structure": "a measured one from the Crystallography Open Database", "slab": {"atoms": 60, "thickness_A": 14.6, "surface_cell": {"a": 5.56, "b": 9.63, "gamma": 90.0}}}, "ground_state": {"method": "r²SCAN", "program": "dft", "energy_above_hull_meV_per_atom": 0, "magnetic_order": "none"}, "notes_on_the_results": {"notes": ["The cut breaks 22.4 Ca–Rh (3.14 Å), 22.4 Rh–B (2.17 Å), 11.2 Rh–Rh (2.91 Å), 7.5 Ca–B (3.21 Å) and 3.7 Ca–Ca (2.91 Å) bonds per nm², for the two new faces together.", "Another cut of this face gives 2.31 J/m², as the mean of its two sides.", "Another cut of this face gives 2.18 J/m²."]}, "run_times": {"this_property": ["The learned potential PET-OMat, first guess at the structure, which DFT may not use (6 atoms): 8 s on 4 vCPUs (AMD EPYC).", "The learned potential PET-OMat, screening and relaxations of candidate slabs, 4 runs (at most 112 atoms): from 31 s (1 face) to 3.2 min (10 faces) on 16 vCPUs (AMD EPYC), summing to 5.1 min.", "r²SCAN relaxation in a fixed cell, 7 runs (cell with vacuum): from 17 s (18 atoms, 91 k-points, 5 steps) to 72 s (30 atoms, 52 k-points, 5 steps) on 16 vCPUs, summing to 4.5 min.", "r²SCAN single point, 9 runs: from 10 s (12 atoms, 1,380 k-points) to 3.5 min (60 atoms, 60 k-points, cell with vacuum) on 16 vCPUs, summing to 8.6 min.", "r²SCAN single point, 3 runs (6 atoms): from 12 s (2,300 k-points) to 39 s (2,660 k-points) on 4 vCPUs (Intel Xeon), summing to 77 s.", "Together these used 5.0 vCPU-hours.", "These runs were for 7 cuts of its faces together."]}}